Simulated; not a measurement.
{"formula": "Gd2Mo3O12", "space_group": "P-42_1m", "property": "surface energy and band edges", "of": {"face": "(0 0 1)", "termination": "O, with Mo at 1.75 Å beneath it as cut"}, "method": {"name": "r²SCAN on a slab, with HSE06 for the band edges that are marked so", "program": "dft", "known_error": "Magnets with a gap are untested, and on ten faces of other crystals ionisation energies were on average 0.8 eV too low in r²SCAN and 0.4 eV off in HSE06, and up to 1.7 and 1.1 too low."}, "notes": ["The slab was started in the crystal's magnetic order, and no other was tried at the face.", "The band edges are the crystal's own, and leave out the face's states in the gap.", "The moments are sizes, for each element's outermost atoms, however deep those lie. Each is within a sphere whose radius is about 0.4 of its atom's shortest bond, so a change in that bond at the face changes the value by that alone.", "The cut isn't flat, but goes round some atoms.", "The cut breaks 7.2 Gd–O (2.34 Å) bonds per nm², for the two new faces together.", "The slab's atoms weren't shaken in DFT, so any distortion that orders the orbitals at the face may have been missed. In our tests with a U on six faces whose ions have a choice of orbitals, shaking lowered two surface energies, by 12 and 23%.", "The slab is bare and stoichiometric. A learned potential (PET-OMat, with Tb for Gd) chose its cut and starting positions, from which r²SCAN relaxed it, with its middle held. A reconstruction may have been missed.", "The remaining notes are on the crystal's structure and ground state.", "A real form can lie above another if it is made at high pressure or temperature. DFT can also misrank two forms, as r²SCAN puts rutile above anatase, and hcp Co above bcc.", "In a wide-gap oxide of Ti, V, Nb, Ta, Mo or W, the gap in r²SCAN is typically 0 to 15% below the measured edge of absorption, by our tests.", "r²SCAN can choose the wrong magnetic order, or give one to a crystal that really has none."], "caution": "The crystal's structure or ground state is in some doubt; see the notes after the results.", "structure": {"cell": {"a": 7.437, "c": 10.67}, "sites": [["Gd", "4e", 0.1875, 0.6875, 0.2615], ["Mo", "2a", 0, 0, 0], ["Mo", "4e", 0.2076, 0.7076, 0.6445], ["O", "4e", 0.1952, 0.6952, 0.4807], ["O", "4e", 0.3726, 0.8726, 0.6899], ["O", "8f", 0.0019, 0.2255, 0.7038], ["O", "8f", 0.0404, 0.8113, 0.0958]], "relaxed_in": "r²SCAN", "starting_structure": "a calculated one from the Materials Project", "slab": {"atoms": 68, "thickness_A": 21.3, "surface_cell": {"a": 7.44, "b": 7.44, "gamma": 90.0}}}, "values": {"surface_energy_J_per_m2": 0.57, "ionisation_energy_eV": 9.14, "electron_affinity_eV": 5.11, "ionisation_energy_hse06_eV": 9.9, "electron_affinity_hse06_eV": 4.8, "gap_at_face_eV": 3.63, "filled_surface_states_above_valence_top_eV": 0.41, "tensile_surface_stress_averaged_over_directions_N_per_m": 1.6, "outer_atoms_move_out_from_slab_middle_A": {"O": 0.01}, "moment_within_spheres_of_topmost_atoms_μB": {"Gd": 6.85}, "their_moment_within_spheres_in_the_crystal_μB": {"Gd": 6.86}}, "ground_state": {"method": "r²SCAN", "program": "dft", "energy_above_hull_meV_per_atom": 10, "magnetic_order": "antiferromagnetic", "kind_of_order_is_decided_in_this_method": false}, "notes_on_the_results": {"notes": ["The remaining notes are on the crystal's structure and ground state.", "The crystal lies 10 meV per atom above another structure of this formula, a measured one (COD 4002087) in space group C2/c.", "The magnetic order is undecided, since the lowest states are too close to rank with confidence."]}, "run_times": {"this_property": ["The learned potential PET-OMat, first guess at the structure, which DFT may not use (34 atoms): 10 s on 4 vCPUs (AMD EPYC).", "The learned potential PET-OMat, screening and relaxations of candidate slabs, 4 runs: from 1.8 min (at most 96 atoms, 1 face) to 9.4 min (at most 200 atoms, 8 faces) on 16 vCPUs, summing to 18 min.", "r²SCAN relaxation in a fixed cell, 6 runs (spin-polarised, cell with vacuum): from 57 s (34 atoms, 9 k-points, 7 steps) to 10 min (170 atoms, 3 k-points, 8 steps) on 16 vCPUs (AMD EPYC), summing to 23 min.", "r²SCAN single point, 11 runs (spin-polarised): from 29 s (34 atoms, 9 k-points, cell with vacuum) to 3.5 min (170 atoms, 3 k-points, cell with vacuum) on 16 vCPUs (AMD EPYC), summing to 14 min.", "r²SCAN single point (34 atoms, 4 k-points, spin-polarised, cell with vacuum): 54 s on 4 vCPUs (AMD EPYC).", "r²SCAN single point with band energies, 4 runs (spin-polarised): from 23 s (34 atoms, 18 k-points, bands at 1 k-point) to 12 min (170 atoms, 3 k-points, bands at 11 k-points, cell with vacuum) on 16 vCPUs (AMD EPYC), summing to 20 min.", "r²SCAN single point with band energies (34 atoms, 8 k-points, bands at 1 k-point, spin-polarised): 33 s on 4 vCPUs (AMD EPYC).", "HSE06 single point with band energies (34 atoms, 8 k-points, bands at 2 k-points, spin-polarised): 2.0 min on 16 vCPUs (AMD EPYC).", "HSE06 single point, 2 runs (2 k-points, spin-polarised, cell with vacuum): 22 min (68 atoms) and 2.4 h (102 atoms) on 32 vCPUs.", "HSE06 single point (34 atoms, 4 k-points, spin-polarised, cell with vacuum): 22 min on 16 vCPUs (AMD EPYC).", "Together these used 117 vCPU-hours.", "These runs were for 3 cuts of its faces together."]}}